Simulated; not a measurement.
{"formula": "Ba2NiTe2F2", "space_group": "P-4m2", "property": "magnetic ground state among collinear orders", "method": {"name": "r²SCAN", "program": "dft", "known_error": "On metals of V to Ni other than oxides and halides in our tests, it told rightly whether a magnet has a net moment or is an antiferromagnet in 82 of 96, made strong magnets' net moments 14% too large on average, and gave moments to 13 of 22 that have no magnetic order. Its competing phases and elements may have used any of our builds. Put on one zero, their energies agreed within 0.13 meV per atom in nine of ten, but about one magnetic run in fifty ended in another state."}, "notes": ["The moments are spins alone, and a site's is that within a sphere whose radius is about 0.4 of its atom's shortest bond.", "The values with spin–orbit coupling rest on a further run, with no atom moved and the spins started along c. All the others leave it out.", "Plain r²SCAN's moments in the antiferromagnetic metals that we tested were about right where the measured ones are large, but 1 to 2 μB too high where those are about 2 μB or less. Plain r²SCAN also gives moments, small or large, to many metals that have no magnetic order."], "caution": "Some of these results are doubtful; see the notes after them.", "structure": {"cell": {"a": 4.48, "c": 8.71}, "sites": [["Ba", "2g", 0, 0.5, 0.3336], ["Ni", "1a", 0, 0, 0], ["Te", "2g", 0, 0.5, 0.8664], ["F", "1c", 0.5, 0.5, 0.5], ["F", "1d", 0, 0, 0.5]], "relaxed_in": "r²SCAN", "starting_structure": "a calculated one from the Open Quantum Materials Database"}, "values": {"magnetic_order": "antiferromagnetic", "kind_of_order_is_decided_in_this_method": true, "net_moment_μB_per_formula_unit": 0.0, "site_moments_μB": {"Ni": [0.56, -0.56]}, "with_spin_orbit": {"sizes_of_spin_moments_μB": {"Ni": 0.57}}, "without_it_on_the_same_k_points": {"sizes_of_spin_moments_μB": {"Ni": 0.58}}, "list_of_orders": [{"order": "spins opposed in all of the Ni–Ni pairs at 4.49 Å and half at 8.61 Å", "energy_meV_per_magnetic_atom": -12.3}, {"order": "the ground state's order (spins opposed in all of the Ni–Ni pairs at 4.49 Å and none at 8.61 Å)", "energy_meV_per_magnetic_atom": -9.4}, {"order": "spins opposed in all of the Ni–Ni pairs at 4.49 Å and all at 8.61 Å (0.4 μB on Ni)", "energy_meV_per_magnetic_atom": -6.4}, {"order": "spins opposed in half of the Ni–Ni pairs at 4.49 Å and all at 8.61 Å", "energy_meV_per_magnetic_atom": -0.6}, {"order": "no moments", "energy_meV_per_magnetic_atom": 0}]}, "ground_state": {"method": "r²SCAN", "program": "dft", "energy_above_hull_meV_per_atom": 65}, "notes_on_the_results": {"notes": ["By their coarse meshes of k-points, the list's energies can be several meV off.", "Spins are opposed in all of the Ni–Ni pairs at 4.48 Å and in none at 6.34 Å. The spins form alternating (110) layers, 3.2 Å apart. Only some starts reach its moments, and DFT often gives such a metal moments that the real one lacks, so this one's may not be real.", "This is the lowest state found from ten collinear starts. The list's distances and energies, per Ni, are from rougher runs with fewer k-points, on the structure relaxed from parallel spins. With the two compared states relaxed and with the full k-points, this state lies 12.5 meV per Ni below the state without moments. The list leaves out further states, from −0.4 up."]}}